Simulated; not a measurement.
{"material": "amorphous SiO₂/largely crystalline HfO₂ with an oxide layer of 75% Sm and 25% Ta", "family": "dipole layers between amorphous silica and largely crystalline hafnia", "design": {"dopant": "Sm", "codopant": "Ta", "share": 25}, "added_cations_1e14_per_cm2": {"Sm": 5.44, "Ta": 1.81}, "method": "Learned potentials made this structure. NEP89 quenched the two films, and PET-MAD relaxed them, and then, with every mass set to 25 u, melted the middle of the stack at 5000 K, held it at 3200 K for 4.5 ps, cooled it to 1400 K in 9 ps and then to 100 K, and relaxed it. r²SCAN in our DFT code at 500 eV (PAW, Γ point, dipole correction) then relaxed it for up to 12 steps, towards 0.12 eV/Å. Atoms tagged 0 stayed where the potentials put them, and those tagged 2 moved as one body. The undoped stacks' and crystalline oxides' values were calculated beforehand in our DFT code, with the same PAW files. A threshold shift is the vacuum step of a blank, which is the same stack with a layer of HfO₂, less this stack's. The learned potential is poor for open 4f shells, so it melted Y in place of Sm, and only the DFT relaxation tells the two apart. There Sm is trivalent, with its 4f electrons held in the core, so their levels are left out of the gap.", "check_against_measurements": "This method missed its check: for six elements, differences between mean shifts were 0.32 V off, where 0.25 was allowed and predicting no change gives 0.44. That supports a large change's direction, and not its size. The other quantities are unchecked. No measured shift was compared for Sm.", "limits": "There is no silicon channel, gate metal or fixed charge, and the layer was put at the interface by hand. The potentials have no explicit long-range electrostatics. PET-MAD's energies favour large dipoles more than r²SCAN's do, so it probably exaggerates differences between layers. The slab's free faces can set its gap. The melt's height is fixed by an assumed volume for each oxide, which the added thickness mostly repeats.", "note": "This is one small glass. Its step scatters from glass to glass by 0.6 to 1.2 V, depending on the layer, so only the mean of many is a prediction. A state's shares are as our DFT code divides it among the atoms, and another division would give other shares.", "caution": "Some of these results are doubtful; see the notes after them.", "zero_of_the_shifts": "The blank only adds HfO₂ to HfO₂, which should shift nothing, yet its vacuum step lies 0.26 ± 0.05 V from that of the stack with no layer, for an unknown cause. So the zero of these shifts is unsure by about that much, and those from the blank were mostly more negative than the measured ones.", "threshold_shift_of_all_cells_V": {"mean": -0.351, "standard_error": 0.07, "cells": 128, "mean_from_the_stack_with_no_layer": -0.087}, "r2SCAN": {"vacuum_step_hafnia_less_silica_eV": -1.076, "slab_gap_eV": 4.533, "highest_filled_state_shares": {"O": 0.93, "Si": 0.0, "Hf": 0.02, "Ta": 0.01, "Sm": 0.03}, "lowest_empty_state_shares": {"O": 0.4, "Si": 0.0, "Hf": 0.59, "Ta": 0.01, "Sm": 0.0}, "threshold_shift_V": 0.108, "largest_force_left_eV_per_angstrom": 0.048, "dopants": {"Sm": {"effective_coordination_number": 5.67, "oxygen_bond_angstrom": 2.35, "share_of_its_oxygens_on_Si": 0.29, "share_of_its_oxygens_on_Hf": 0.54}, "Ta": {"effective_coordination_number": 4.64, "oxygen_bond_angstrom": 1.917, "share_of_its_oxygens_on_Si": 0.25, "share_of_its_oxygens_on_Hf": 0.38}}, "Si_O_Si_bridges": 43, "oxygens_on_one_Si": 10, "O_O_bonds": 0}, "structure_from_the_learned_potentials": {"cell_angstrom": [10.5, 10.5, 30.0], "elements": "O O O Si O O Si O O Si Si Si O O Si Si O Si O Si O Si Si Si O O Si O Si O O O Si Si O O Si O O Si O O Si O O O O O O O O O O Si O Si Si O O Si O O O O O O O O Si O O O O Hf Hf O O O O O O O O Hf Hf O O Hf O O O Hf O O O O Hf Hf O O O O Hf O Hf O O O Hf O Hf Hf O O O O O Hf Hf Hf O O O Hf Hf O O Hf O Hf O O O Hf O Hf O O O O Hf O Hf O Ta Sm Sm O Sm O O O O O O O O Ta Sm O O O Sm Sm O O", "tags": "0110111100111100010000100000110111010111101111010000110011100111100010102121122122212112121111111122221112222122121112211221221112222211211222111111111111111111111111", "positions_angstrom": [[9.99, 1.163, 5.661], [4.538, 2.467, 13.117], [5.268, 10.486, 12.928], [6.334, 0.602, 7.451], [10.18, 7.91, 9.562], [3.723, 4.778, 14.111], [9.791, 1.719, 16.267], [0.429, 9.823, 10.949], [8.33, 4.993, 8.154], [7.31, 4.896, 9.418], [0.163, 2.703, 9.6], [5.905, 9.412, 9.585], [9.487, 3.077, 12.67], [0.412, 4.319, 9.953], [10.016, 8.405, 8.042], [2.273, 7.023, 7.271], [2.165, 5.665, 6.373], [7.385, 7.423, 11.406], [5.89, 4.426, 8.737], [10.462, 2.546, 6.45], [2.137, 4.033, 8.442], [7.879, 7.685, 6.228], [3.309, 3.212, 13.964], [8.198, 4.75, 6.537], [9.816, 9.944, 7.541], [5.176, 10.099, 6.899], [4.969, 8.501, 7.121], [7.59, 0.715, 6.433], [6.915, 2.61, 15.669], [7.286, 6.336, 10.215], [8.616, 7.689, 7.665], [2.772, 0.185, 11.894], [0.316, 2.468, 13.414], [10.371, 8.343, 11.072], [2.608, 6.528, 8.796], [7.649, 3.962, 10.7], [9.007, 10.452, 6.216], [0.48, 0.987, 12.804], [2.655, 5.249, 11.038], [8.377, 2.755, 11.495], [0.794, 7.41, 12.033], [3.49, 7.952, 6.677], [4.163, 9.872, 11.81], [8.932, 7.978, 11.859], [9.281, 2.121, 10.303], [10.231, 8.146, 17.38], [8.546, 9.016, 5.464], [0.012, 2.364, 14.981], [6.987, 0.029, 8.816], [0.841, 7.789, 7.32], [8.214, 6.169, 5.694], [1.482, 3.083, 6.09], [6.805, 8.761, 10.734], [5.868, 1.52, 13.157], [6.249, 7.796, 6.383], [5.566, 3.624, 7.338], [1.949, 5.123, 9.633], [6.638, 7.087, 12.823], [1.308, 1.764, 10.333], [2.477, 4.132, 6.858], [10.492, 2.224, 8.033], [6.949, 3.921, 14.736], [7.103, 1.903, 12.137], [4.76, 10.263, 10.343], [4.044, 8.337, 12.201], [5.664, 2.043, 7.651], [4.088, 3.887, 6.71], [4.992, 8.235, 8.71], [1.28, 0.599, 11.459], [6.736, 4.058, 6.29], [1.814, 3.132, 13.261], [9.41, 3.754, 6.107], [3.538, 0.594, 22.522], [8.537, 0.583, 20.384], [2.125, 5.851, 23.007], [0.257, 2.004, 17.512], [2.081, 0.687, 19.013], [8.746, 2.353, 24.487], [8.748, 9.348, 24.488], [2.448, 5.808, 20.747], [1.01, 0.602, 22.722], [6.261, 4.103, 22.722], [0.688, 9.352, 24.534], [6.36, 5.914, 19.281], [10.042, 0.601, 24.114], [4.661, 0.928, 18.509], [10.404, 8.57, 14.57], [2.126, 9.351, 23.007], [7.266, 8.936, 16.233], [8.747, 5.853, 24.489], [0.131, 7.174, 19.762], [8.812, 3.951, 20.404], [9.944, 2.124, 20.389], [7.488, 2.383, 20.86], [7.898, 5.86, 20.833], [2.216, 5.787, 17.04], [3.843, 7.675, 20.337], [6.147, 2.432, 18.868], [8.789, 7.596, 22.529], [3.496, 9.349, 24.48], [8.79, 0.597, 22.531], [0.687, 2.352, 24.535], [1.163, 9.21, 18.919], [2.463, 7.665, 18.814], [1.44, 5.815, 18.949], [6.262, 0.604, 22.721], [3.536, 4.098, 22.524], [1.008, 4.101, 22.719], [4.789, 7.601, 24.109], [7.496, 4.112, 18.911], [7.378, 9.352, 23.015], [2.124, 2.352, 23.006], [7.617, 9.359, 20.954], [5.935, 2.352, 24.535], [4.661, 9.712, 16.375], [5.043, 5.887, 20.8], [8.331, 2.401, 16.417], [4.789, 0.6, 24.107], [10.042, 4.101, 24.113], [1.048, 2.517, 19.272], [2.355, 2.399, 20.924], [1.011, 7.601, 22.721], [6.262, 7.603, 22.724], [3.814, 4.143, 20.413], [4.789, 4.101, 24.108], [5.936, 5.851, 24.536], [9.867, 9.7, 19.748], [7.215, 5.813, 14.353], [10.464, 4.413, 19.345], [7.376, 2.352, 23.014], [3.494, 2.35, 24.477], [3.496, 5.853, 24.478], [0.689, 5.85, 24.534], [10.041, 7.6, 24.113], [4.881, 2.407, 20.489], [8.855, 7.796, 20.338], [3.538, 7.597, 22.522], [4.824, 9.434, 20.234], [9.521, 0.132, 16.107], [8.786, 4.1, 22.531], [7.377, 5.852, 23.016], [5.936, 9.354, 24.535], [3.668, 0.614, 20.358], [1.035, 6.072, 14.284], [9.128, 8.783, 16.049], [1.757, 7.679, 15.996], [2.881, 6.493, 12.796], [2.465, 3.924, 18.868], [3.261, 0.752, 16.837], [2.311, 9.334, 20.806], [1.82, 9.629, 17.03], [6.508, 1.394, 14.654], [8.861, 5.564, 13.059], [5.044, 7.322, 18.655], [3.294, 2.659, 15.508], [7.325, 0.735, 18.784], [7.608, 7.532, 18.84], [10.063, 6.859, 13.58], [6.0, 9.334, 18.144], [5.81, 2.789, 16.832], [4.99, 4.424, 18.652], [5.731, 6.384, 15.552], [4.133, 4.836, 16.384], [5.27, 8.524, 14.712], [8.698, 6.927, 15.165], [3.355, 7.649, 14.685]]}, "structure_after_r2SCAN": {"cell_angstrom": [10.5, 10.5, 30.0], "elements": "O O O Si O O Si O O Si Si Si O O Si Si O Si O Si O Si Si Si O O Si O Si O O O Si Si O O Si O O Si O O Si O O O O O O O O O O Si O Si Si O O Si O O O O O O O O Si O O O O Hf Hf O O O O O O O O Hf Hf O O Hf O O O Hf O O O O Hf Hf O O O O Hf O Hf O O O Hf O Hf Hf O O O O O Hf Hf Hf O O O Hf Hf O O Hf O Hf O O O Hf O Hf O O O O Hf O Hf O Ta Sm Sm O Sm O O O O O O O O Ta Sm O O O Sm Sm O O", "tags": "0110111100111100010000100000110111010111101111010000110011100111100010102121122122212112121111111122221112222122121112211221221112222211211222111111111111111111111111", "positions_angstrom": [[9.99, 1.163, 5.661], [4.467, 2.633, 12.912], [5.243, 10.707, 12.827], [6.334, 0.602, 7.451], [10.226, 8.022, 9.574], [3.87, 5.021, 13.785], [9.688, 2.128, 16.139], [0.21, 10.054, 11.006], [8.33, 4.993, 8.154], [7.31, 4.896, 9.418], [0.129, 2.778, 9.575], [5.878, 9.44, 9.559], [9.497, 3.19, 12.619], [0.368, 4.401, 9.888], [10.016, 8.405, 8.042], [2.273, 7.023, 7.271], [2.165, 5.665, 6.373], [7.375, 7.461, 11.328], [5.89, 4.426, 8.737], [10.462, 2.546, 6.45], [2.137, 4.033, 8.442], [7.879, 7.685, 6.228], [3.322, 3.508, 13.728], [8.198, 4.75, 6.537], [9.816, 9.944, 7.541], [5.176, 10.099, 6.899], [4.969, 8.501, 7.121], [7.59, 0.715, 6.433], [6.778, 2.97, 15.477], [7.302, 6.389, 10.13], [8.616, 7.689, 7.665], [2.699, 0.211, 11.802], [0.368, 2.715, 13.37], [10.3, 8.523, 11.069], [2.608, 6.528, 8.796], [7.631, 4.048, 10.737], [9.007, 10.452, 6.216], [0.599, 1.19, 12.887], [2.65, 5.249, 10.998], [8.375, 2.834, 11.49], [0.796, 7.672, 12.014], [3.49, 7.952, 6.677], [4.157, 10.044, 11.756], [8.883, 8.062, 11.806], [9.238, 2.208, 10.264], [10.14, 8.598, 17.272], [8.546, 9.016, 5.464], [0.116, 2.718, 14.95], [6.987, 0.029, 8.816], [0.841, 7.789, 7.32], [8.214, 6.169, 5.694], [1.482, 3.083, 6.09], [6.742, 8.805, 10.733], [5.812, 1.732, 13.085], [6.249, 7.796, 6.383], [5.566, 3.624, 7.338], [1.931, 5.137, 9.611], [6.626, 7.087, 12.718], [1.278, 1.888, 10.345], [2.477, 4.132, 6.858], [10.492, 2.224, 8.033], [6.792, 4.112, 14.344], [7.118, 1.985, 12.132], [4.718, 10.324, 10.258], [4.121, 8.548, 12.29], [5.664, 2.043, 7.651], [4.088, 3.887, 6.71], [4.992, 8.235, 8.71], [1.218, 0.734, 11.474], [6.736, 4.058, 6.29], [1.801, 3.449, 13.081], [9.41, 3.754, 6.107], [3.359, 1.271, 22.338], [8.392, 1.26, 20.198], [1.946, 6.528, 22.822], [-0.028, 2.475, 17.485], [1.961, 1.355, 18.878], [8.567, 3.029, 24.302], [8.569, 10.025, 24.303], [2.279, 6.483, 20.557], [0.831, 1.278, 22.537], [6.082, 4.779, 22.538], [0.509, 10.029, 24.349], [6.187, 6.531, 19.065], [9.863, 1.277, 23.93], [4.579, 1.496, 18.359], [10.438, 8.929, 14.478], [1.947, 10.028, 22.823], [7.199, 9.358, 16.039], [8.568, 6.529, 24.305], [-0.027, 7.857, 19.713], [8.63, 4.616, 20.229], [9.783, 2.807, 20.29], [7.299, 3.053, 20.666], [7.7, 6.515, 20.647], [1.973, 6.367, 16.947], [3.655, 8.285, 20.143], [6.004, 3.079, 18.71], [8.61, 8.272, 22.345], [3.317, 10.025, 24.296], [8.611, 1.273, 22.346], [0.509, 3.029, 24.35], [0.982, 9.88, 18.812], [2.278, 8.334, 18.584], [1.202, 6.467, 18.792], [6.083, 1.28, 22.537], [3.358, 4.775, 22.339], [0.83, 4.778, 22.534], [4.61, 8.278, 23.924], [7.358, 4.755, 18.705], [7.199, 10.029, 22.83], [1.945, 3.029, 22.822], [7.433, 10.043, 20.756], [5.757, 3.028, 24.351], [4.335, 10.006, 16.195], [4.875, 6.524, 20.598], [8.254, 2.865, 16.108], [4.61, 1.277, 23.923], [9.863, 4.777, 23.928], [0.868, 3.157, 19.132], [2.18, 3.063, 20.76], [0.832, 8.277, 22.536], [6.084, 8.279, 22.539], [3.63, 4.778, 20.227], [4.61, 4.777, 23.923], [5.757, 6.527, 24.351], [9.661, 10.349, 19.539], [7.286, 5.997, 14.276], [10.266, 5.054, 19.165], [7.197, 3.029, 22.829], [3.316, 3.026, 24.293], [3.318, 6.529, 24.294], [0.51, 6.527, 24.349], [9.863, 8.277, 23.928], [4.699, 3.039, 20.313], [8.666, 8.456, 20.176], [3.36, 8.273, 22.338], [4.636, 10.037, 20.094], [9.4, 0.551, 15.931], [8.608, 4.776, 22.346], [7.198, 6.528, 22.831], [5.757, 10.03, 24.35], [3.532, 1.254, 20.198], [1.13, 6.399, 14.299], [9.086, 9.177, 15.895], [1.902, 8.352, 15.98], [2.894, 6.687, 12.669], [2.264, 4.568, 18.72], [3.124, 1.331, 16.673], [2.127, 9.988, 20.635], [1.512, 10.354, 16.92], [6.304, 1.638, 14.639], [9.032, 5.706, 13.17], [4.844, 7.916, 18.458], [3.227, 3.116, 15.294], [7.241, 1.432, 18.579], [7.45, 8.148, 18.659], [10.134, 7.117, 13.617], [5.901, 9.938, 18.0], [5.746, 3.307, 16.659], [4.835, 4.994, 18.49], [5.96, 6.632, 15.584], [3.975, 5.472, 16.108], [5.342, 8.783, 14.628], [8.692, 7.313, 15.057], [3.574, 7.507, 14.827]]}, "notes_on_the_results": {"known_limit": "Where our DFT code holds a lanthanide's 4f shell in the core, it uses pslibrary's PAW files with an added f projector. That projector was set by agreement with VASP, so a repeat in VASP isn't wholly independent. "}, "run_times": ["melt and quench of 2 cells with the learned potential PET-MAD, 64 runs (166 atoms): 3,091 to 5,809 s each on 4 vCPUs (AMD EPYC, Intel Xeon).", "r²SCAN relaxation in our DFT code, 128 runs (166 atoms): 147 to 1,119 s each on 16 vCPUs (AMD EPYC, Intel Xeon).", "HSE06 single point in our DFT code, 4 runs (166 atoms): 480 to 665 s each on 16 vCPUs (AMD EPYC)."]}